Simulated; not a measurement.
{"reaction": "NbBr5 → NbBr4 + Br", "what": "Loss of Br from niobium pentabromide as a radical, in the gas", "about": "Each species is calculated as one uncharged molecule in vacuum, in its lowest form found, whatever its form in a real solid, liquid or vapour. Molecules are chosen to fill series, and some have never been made.", "series": ["Loss of Br from MBr5 as a radical, in the gas", "Loss of X from NbX5 as a radical, in the gas", "Loss of Br from NbBrZ4 as a radical, in the gas", "Loss of Br from NbBrₙ as a radical, in the gas"], "method": {"program": "The DFT code, in Gaussian basis sets, with all electrons and scalar relativity (X2C).", "structures": "Shapes, conformers and spins were searched with the learned potential OrbMol-v2. The lowest few of each spin were then relaxed in PBE0-D3(BJ), which also gave the harmonic vibrations. That used x2c-TZVPPall on C and H, and the energies' basis on other atoms.", "energies": "Single points on those structures, each with a search for lower electronic states, in x2c-TZVPPall (quadruple zeta from K on) with added diffuse functions, and with no counterpoise correction. Open shells are unrestricted, and so is a singlet where that lowers it. Each species has the spin that is lowest in ωB97M-V, which is the main method. ωB97M(2) is a double hybrid. Its second-order term can fail badly for a partly filled d shell, above all in the first row.", "CCSD(T)": "On restricted Hartree–Fock orbitals, in x2c-TZVPPall, plus MP2's change on going to x2c-QZVPPall with added diffuse functions. Hf to Hg instead have cc-pwCVTZ-PP and cc-pwCVQZ-PP, with core potentials. The valence is correlated, with any shells just under it, and the rest is frozen. It isn't extrapolated to a complete basis.", "thermal_terms": "An ideal gas at 1 bar, of rigid rotors with PBE0-D3(BJ)'s unscaled harmonic vibrations. The entropy of modes under about 100 cm⁻¹ is damped by Grimme's formula. Only one conformer counts, so entropies and free energies of floppy molecules are rough. All the methods share these terms, and the spin–orbit shift.", "charges_and_bond_orders": "Intrinsic charges and spin populations come from the DFT code's own form of intrinsic atomic orbitals, and bond orders are Wiberg–Mayer indices in similar orbitals.", "spin_orbit_coupling": "Its shift is that of self-consistent two-component PBE0, in a triple-zeta basis with spin–orbit core potentials on heavy atoms. A light degenerate radical has its first-order lowering instead, and a free F, Cl or Br atom has its hydride's shift plus that lowering (an atom's from the DFT code's built-in PBE atom)."}, "check_against_measurements": "This reaction counts as unchecked, as the check had too few cases like it. On 30 measured transition metals' bond enthalpies (nearly all to F, Cl or methyl, and none of them to Zr or Hf), ωB97M-V is off by a mean of 18 kJ/mol (4.8%), and passes the marks that were set beforehand.", "check_of_the_search": "Of 139 random reactions that were searched again, with 2.5 times the effort and other random starts, 0 of 263 species and 2 of 32 saddles came out over 4 kJ/mol lower. The largest fall in a barrier was 41 kJ/mol (13%). The reaction enthalpies moved by a mean of 0.1 kJ/mol (0.04%). That leaves out 1 whose repeat hadn't ended.", "doubts": ["Some of these results are doubtful; see the notes after them."], "products_less_reactants": {"enthalpy_at_298_K_kJ_per_mol": {"ωB97M-V": 180.8, "PBE0-D3(BJ)": 210.6, "r²SCAN-D4": 229.9, "ωB97M(2)": 212.9, "CCSD(T)": 207.6}, "agreement": "The 5 values agree on its sign. They span 49 kJ/mol, or 27% of ωB97M-V's.", "its_parts_kJ_per_mol": {"ωB97M-V electronic energy": 197.2, "spin–orbit shift": -14.8, "PBE0-D3(BJ) zero-point energy": -2.8, "heating to 298 K": 1.3}, "PBE0-D3(BJ)_entropy_at_298_K_J_per_mol_K": 145, "ωB97M-V_Gibbs_energy_at_1_bar_kJ_per_mol": {"298 K": 138, "500 K": 109, "700 K": 81}, "D3(BJ)_dispersion's_part_of_PBE0's_value_kJ_per_mol": 13.2}, "the_broken_bond_in_PBE0-D3(BJ)": {"ligand": "Br", "distances_Å": {"Nb–Br": 2.469}, "bond_order": 0.98, "relaxed_force_constant_N_per_m": 170, "ligand's_intrinsic_charge_e": -0.26, "ligand's_Bader_charge_e": -0.46, "electronic_energy_to_part_the_unrelaxed_fragments_kJ_per_mol": 295, "their_relaxation_afterwards_kJ_per_mol": {"the rest": -68, "the ligand": 0}}, "ceilings_on_the_rate": {"method": "A rough ceiling, as no path was searched: the equilibrium constant, times the rate at which the two products would rejoin if every collision of hard spheres 5 Å across did so, and at most kT/h. A barrier to rejoining, a change of spin or the need to line up makes the real rate lower, perhaps by powers of ten. It's the forward rate alone, in the high-pressure limit, so a small molecule at a reactor's pressure can be far slower, and a surface far faster. The rates aren't checked against measurements, and an error of 10 kJ/mol changes one 8-fold at 300 °C. The methods share their entropies, whose error can be tenfold too, and isn't in the spread.", "200 °C": {"log10_of_the_rate_per_s": {"ωB97M-V": -2.8, "PBE0-D3(BJ)": -6.1, "r²SCAN-D4": -8.2, "ωB97M(2)": -6.3, "CCSD(T)": -5.7}, "spread_across_methods_in_powers_of_ten": 5.4, "in_ωB97M-V": {"set_by": "the products' parting", "ΔH_kJ_per_mol": 180, "log10_of_the_prefactor_of_exp(−ΔH/RT)_per_s": 17.1}}, "300 °C": {"log10_of_the_rate_per_s": {"ωB97M-V": 0.6, "PBE0-D3(BJ)": -2.1, "r²SCAN-D4": -3.8, "ωB97M(2)": -2.3, "CCSD(T)": -1.8}, "spread_across_methods_in_powers_of_ten": 4.5, "in_ωB97M-V": {"set_by": "the products' parting", "ΔH_kJ_per_mol": 180, "log10_of_the_prefactor_of_exp(−ΔH/RT)_per_s": 17.0}}, "400 °C": {"log10_of_the_rate_per_s": {"ωB97M-V": 3.0, "PBE0-D3(BJ)": 0.7, "r²SCAN-D4": -0.8, "ωB97M(2)": 0.5, "CCSD(T)": 1.0}, "spread_across_methods_in_powers_of_ten": 3.8, "in_ωB97M-V": {"set_by": "the products' parting", "ΔH_kJ_per_mol": 179, "log10_of_the_prefactor_of_exp(−ΔH/RT)_per_s": 17.0}}}, "species": [{"species": "NbBr5", "name": "niobium pentabromide", "formula": "Br5Nb", "spin": "singlet", "starts_relaxed": {"by the learned potential": 16, "by DFT, until clearly higher": 3}, "in_PBE0-D3(BJ)": {"bonds_to_the_centre": [{"ligand": "Br", "count": 3, "distances_Å": {"Nb–Br": 2.417}, "bond_order": 1.09, "relaxed_force_constant_N_per_m": 175, "ligand's_intrinsic_charge_e": -0.19}, {"ligand": "Br", "count": 2, "distances_Å": {"Nb–Br": 2.469}, "bond_order": 0.98, "relaxed_force_constant_N_per_m": 170, "ligand's_intrinsic_charge_e": -0.26}], "angles_degrees": {"Br–Nb–Br": [90, 120, 180]}, "centre's_charge_e": {"intrinsic": 1.08, "Bader": 2.16}, "dipole_moment_D": 0.01, "highest_filled_level_eV": -8.23, "orbital_gap_eV": 3.97, "zero_point_energy_kJ_per_mol": 11.9, "entropy_at_298_K_J_per_mol_K": 443, "strongest_harmonic_infrared_bands_[cm⁻¹,km/mol]": [[100, 2], [120, 1], [297, 168], [318, 166]], "atoms_Å": "Nb 0.000 0.000 0.000; Br -0.764 1.151 -1.984; Br -0.033 2.130 1.247; Br -1.604 -0.932 1.549; Br 2.368 -0.218 0.436; Br 0.034 -2.129 -1.248"}}, {"species": "NbBr4", "name": "niobium tetrabromide", "formula": "Br4Nb", "spin": "doublet", "⟨S²⟩_in_ωB97M-V": 0.754, "starts_relaxed": {"by the learned potential": 16, "by DFT, until clearly higher": 5}, "in_PBE0-D3(BJ)": {"bonds_to_the_centre": [{"ligand": "Br", "count": 4, "distances_Å": {"Nb–Br": 2.41}, "bond_order": 1.09, "relaxed_force_constant_N_per_m": 227, "ligand's_intrinsic_charge_e": -0.25}], "angles_degrees": {"Br–Nb–Br": [106, 116]}, "centre's_charge_e": {"intrinsic": 1.01, "Bader": 1.91}, "centre's_intrinsic_spin_population": 0.93, "dipole_moment_D": 0.0, "highest_filled_level_eV": -6.22, "orbital_gap_eV": 2.4, "zero_point_energy_kJ_per_mol": 9.0, "entropy_at_298_K_J_per_mol_K": 413, "strongest_harmonic_infrared_bands_[cm⁻¹,km/mol]": [[302, 68], [330, 134]], "atoms_Å": "Nb 0.000 0.000 0.000; Br -0.079 1.901 -1.479; Br -1.244 0.221 2.052; Br 2.309 -0.279 0.631; Br -0.986 -1.841 -1.203"}}, {"species": "Br", "name": "bromine atom", "formula": "Br", "smiles": "[Br]", "spin": "doublet", "⟨S²⟩_in_ωB97M-V": 0.752}], "notes_on_the_results": {"doubts": ["ωB97M-V's reaction energy is 27 kJ/mol below CCSD(T)'s 224 (both electronic), so the main value is unsure."]}, "run_times": ["search over shapes, conformers and spins, with the learned potential OrbMol-v2, 2 runs (5 to 6 atoms): 20 to 28 s each on 4 vCPUs (AMD EPYC).", "PBE0-D3(BJ) relaxations and vibrations, in the DFT code, 2 runs (5 to 6 atoms): 1,033 to 3,732 s each on 8 vCPUs (AMD EPYC).", "single points in four functionals, with PBE0's charges and bond orders, in the DFT code, 2 runs (5 to 6 atoms): 253 to 338 s each on 8 vCPUs (AMD EPYC).", "PBE0-D3(BJ) relaxations and vibrations, in the DFT code (1 atoms): 7 s on 4 vCPUs (Intel Xeon).", "single points in four functionals, with PBE0's charges and bond orders, in the DFT code (1 atoms): 12 s on 4 vCPUs (Intel Xeon).", "PBE0 single points without and with spin–orbit coupling, in the DFT code, 3 runs (2 to 6 atoms): 3 to 215 s each on 4 vCPUs (AMD EPYC).", "CCSD(T) in a triple-zeta basis, and MP2 in a quadruple-zeta one, in the DFT code, 2 runs (5 to 6 atoms): 318 to 1,205 s each on 16 vCPUs (AMD EPYC, Intel Xeon).", "CCSD(T) in a triple-zeta basis, and MP2 in a quadruple-zeta one, in the DFT code (1 atoms): 4 s on 4 vCPUs (AMD EPYC).", "PBE0-D3(BJ) single points of the two unrelaxed fragments, in the DFT code (5 atoms): 121 s on 4 vCPUs (AMD EPYC)."]}